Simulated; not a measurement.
{"formula": "ZrSnSe3S", "space_group": "Pmn2_1", "property": "Bader charges", "method": {"name": "r²SCAN+rVV10, with Bader's analysis of the density", "program": "our DFT code", "known_error": "In our tests on over 100 crystals, our DFT code's and VASP's mean charges of an element differed by 0.01 e in the median, and by about 0.3 e at most, in perchlorates, where our DFT code's match a calculation with all the electrons."}, "notes": ["Sites are numbered by element in the order of the structure's list, and are given only where an element's atoms differ by 0.05 e or more.", "A Bader charge is not an oxidation state: in a salt it's usually smaller, and in an alloy it also counts how the atoms share the space.", "Our own script averages the atoms' charges, and gives any maximum of the density on a bond between two like atoms of a non-metal or metalloid to those atoms.", "The values leave out spin–orbit coupling.", "The remaining notes are on the crystal's structure and ground state.", "With spin–orbit coupling a gap in r²SCAN+rVV10 is usually too narrow, so it needn't be nearer the real one than the gap without."], "caution": "The crystal's structure or ground state is in some doubt; see the notes after the results.", "structure": {"cell": {"a": 3.763, "b": 6.657, "c": 12.329}, "sites": [["Zr", "2a", 0, 0.0911, 0], ["Sn", "2a", 0, 0.4014, 0.4752], ["Se", "2a", 0, 0.0628, 0.3603], ["Se", "2a", 0, 0.4161, 0.8579], ["Se", "2a", 0, 0.7376, 0.1124], ["S", "2a", 0, 0.7494, 0.6035]], "relaxed_in": "r²SCAN+rVV10", "starting_structure": "a calculated one from the Open Quantum Materials Database"}, "values": {"mean_charges_e": {"Zr": 2.12, "Sn": 1.4, "Se": -0.82, "S": -1.07}, "charges_of_unlike_sites_e": {"Se1": -0.92, "Se2": -0.74, "Se3": -0.78}, "mean_basin_volumes_Å3": {"Zr": 13.2, "Sn": 16.5, "Se": 31.6, "S": 29.9}}, "ground_state": {"method": "r²SCAN+rVV10", "program": "our DFT code", "energy_above_hull_meV_per_atom": 74, "magnetic_order": "none"}, "notes_on_the_results": {"notes": ["The remaining notes are on the crystal's structure and ground state.", "The crystal's relaxation moved far from the starting structure.", "In r²SCAN+rVV10, a gap as narrow as this crystal's is often half the real one, or less.", "Spin–orbit coupling takes the ground state's density of states at the Fermi level from 0.00 to 0.04 per eV per atom."]}, "run_times": {"this_property": ["Our DFT code, r²SCAN+rVV10 single point with Bader charges (12 atoms, 112 k-points): 41 s on 4 vCPUs (AMD EPYC)."]}}